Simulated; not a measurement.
{"formula": "Tl2PdSe2", "space_group": "Pbam", "property": "Seebeck coefficient against doping and temperature", "of": {"carriers": "electrons"}, "method": {"name": "Boltzmann equation at a constant relaxation time, on r²SCAN's bands with spin–orbit coupling and without rVV10", "program": "The DFT code and BoltzTraP2 26.3.1", "known_error": "In our tests on six undoped semimetals at 300 K, it had the wrong sign in four, and missed the measured coefficients by 9 to 177 μV/K. In later tests with the DFT code on ScAs and WSi₂, whose bands overlap by over 1 eV, it had the right signs, and missed their small coefficients by up to 7 μV/K. Our only test on a doped crystal whose bands overlap by over 0.1 eV in r²SCAN was Cu₃SbSe₄, which is really a semiconductor, and there it missed measured coefficients by up to 340 μV/K. Our checks add no k-points between the lines that a note describes, so a value can occasionally be off by several times what they show, above all where many bands cross near an edge, as in a supercell."}, "notes": ["Each mass is that of one parabolic band with as many electrons and the same conductivity or Seebeck coefficient. Those are of the electrons alone, and count the undoped crystal's own among them.", "The values without an axis are for grains of all orientations side by side.", "While one sign of carrier conducts, the coefficient depends on how the relaxation time changes with energy, and not on its length. The second set of values has scattering in proportion to the density of states, which in doped crystals missed measurements by more, nearly always falling short, and sometimes had the wrong sign. Among undoped semimetals it had the measured sign in CoSi, NbP, NbAs, TaAs and ScAs, but on r²SCAN's bands not in Fe₂VAl.", "Doping only moves the Fermi level in the static crystal's bands, which is crude at 10²¹ per cm³. Phonon drag and polarons are left out, and whether the crystal can be so doped or so heated isn't calculated."], "caution": "Some of these results are doubtful; see the notes after them.", "values": {"net_doping_per_cm3": [1e+18, 1e+19, 1e+20, 1e+21], "seebeck_coefficient_microvolt_per_K": {"300 K": [-46, -48, -65, -59], "600 K": [-60, -63, -81, -90], "900 K": [-50, -51, -66, -100]}, "seebeck_coefficient_with_scattering_by_density_of_states_microvolt_per_K": {"300 K": [22, 21, 14, -31], "600 K": [25, 25, 20, -32], "900 K": [20, 20, 17, -22]}, "seebeck_coefficient_by_axis_microvolt_per_K": {"a": {"300 K": [-110, -111, -114, -63], "600 K": [-136, -137, -147, -101], "900 K": [-103, -105, -119, -116]}, "b": {"300 K": [8, 6, -10, -53], "600 K": [12, 11, -5, -70], "900 K": [18, 17, 5, -63]}, "c": {"300 K": [-79, -81, -88, -59], "600 K": [-107, -108, -120, -94], "900 K": [-95, -96, -108, -111]}}, "conductivity_over_relaxation_time_1e18_per_ohm_m_s": {"300 K": [17, 17, 20, 63], "600 K": [23, 23, 25, 60], "900 K": [31, 31, 32, 59]}, "conductivity_over_relaxation_time_by_axis_1e18_per_ohm_m_s": {"a": {"300 K": [11, 11, 15, 65], "600 K": [16, 16, 19, 61], "900 K": [23, 23, 26, 58]}, "b": {"300 K": [24, 23, 23, 46], "600 K": [30, 30, 30, 46], "900 K": [39, 39, 38, 48]}, "c": {"300 K": [17, 18, 22, 78], "600 K": [22, 23, 26, 73], "900 K": [31, 31, 33, 70]}}, "undoped_seebeck_coefficient_microvolt_per_K": {"300 K": -46, "600 K": -60, "900 K": -49}, "undoped_seebeck_coefficient_with_scattering_by_density_of_states_microvolt_per_K": {"300 K": 22, "600 K": 25, "900 K": 20}, "undoped_seebeck_coefficient_by_axis_microvolt_per_K": {"a": {"300 K": -110, "600 K": -135, "900 K": -103}, "b": {"300 K": 8, "600 K": 13, "900 K": 18}, "c": {"300 K": -79, "600 K": -106, "900 K": -94}}, "undoped_conductivity_over_relaxation_time_1e18_per_ohm_m_s": {"300 K": 17, "600 K": 23, "900 K": 31}, "undoped_conductivity_over_relaxation_time_by_axis_1e18_per_ohm_m_s": {"a": {"300 K": 11, "600 K": 16, "900 K": 23}, "b": {"300 K": 24, "600 K": 30, "900 K": 39}, "c": {"300 K": 17, "600 K": 22, "900 K": 31}}, "undoped_carriers_of_each_sign_per_cm3": {"300 K": 1.2e+20, "600 K": 1.8e+20, "900 K": 2.8e+20}, "fermi_level_above_the_conduction_band_bottom_eV": {"300 K": [0.1, 0.1, 0.13, 0.24], "600 K": [0.08, 0.08, 0.1, 0.23], "900 K": [0.06, 0.06, 0.08, 0.21]}, "conductivity_mass_in_electron_masses": {"300 K": [0.34, 0.34, 0.36, 0.45], "600 K": [0.41, 0.41, 0.42, 0.5], "900 K": [0.48, 0.48, 0.49, 0.56]}, "seebeck_mass_in_electron_masses": {"300 K": [1.3, 1.3, 1.5, 2.1], "600 K": [1.7, 1.7, 1.7, 1.9], "900 K": [1.7, 1.7, 1.7, 1.7]}, "highest_power_factor_over_relaxation_time_1e10_W_per_m_K2_s": {"300 K": 24, "600 K": 49, "900 K": 58}, "doping_at_that_power_factor_per_cm3": {"300 K": 7e+20, "600 K": 9e+20, "900 K": 1e+21}, "seebeck_coefficient_at_that_power_factor_microvolt_per_K": {"300 K": -72, "600 K": -95, "900 K": -100}, "with_a_coefficient_of_at_least_100_microvolt_per_K": {"highest_power_factor_over_relaxation_time_1e10_W_per_m_K2_s": {"600 K": 48}, "doping_at_that_power_factor_per_cm3": {"600 K": 7e+20}, "seebeck_coefficient_at_that_power_factor_microvolt_per_K": {"600 K": -100}}, "overlap_of_these_bands_eV": 0.22}, "structure": {"cell": {"a": 6.035, "b": 11.373, "c": 3.695}, "sites": [["Tl", "4g", 0.1131, 0.347, 0], ["Pd", "2a", 0, 0, 0], ["Se", "4h", 0.1795, 0.1124, 0.5]], "relaxed_in": "r²SCAN+rVV10", "starting_structure": "a calculated one from the Materials Project"}, "ground_state": {"method": "r²SCAN+rVV10", "program": "dft", "energy_above_hull_meV_per_atom": 0, "magnetic_order": "none"}, "notes_on_the_results": {"notes": ["The undoped crystal's own electrons and holes change the coefficient by 10 μV/K or more up to 10²⁰ per cm³ at 300 K, up to 10²¹ at 600 K and up to 10²¹ at 900 K, and the second set's often at heavier doping and lower temperature too. Those values hang on the overlap, and on giving electrons and holes the same relaxation time. r²SCAN can close a real gap.", "The bands have an overlap of 0.22 eV, against an overlap of 0.15 eV without spin–orbit coupling. A narrow gap or an overlap can change much with the method, and these results with it.", "Within 0.3 eV of their bottom, the conduction bands have minima at a point near k = (0.18, 0, 0.5) (2 valleys), at a point near k = (0, 0, 0.25) (2 valleys, 0.03 eV higher), at a point near k = (0, 0.5, 0.4) (2 valleys, 0.08 eV higher), at a point near k = (0.48, 0.5, 0.3) (2 valleys, shared by 2 bands, 0.14 eV higher) and further off at other points. Here k is in the reciprocal axes of the conventional cell. Valleys with a barrier of under 15 meV between them count as one. Where two bands cross, the interpolation can make the crossing look like a valley.", "The sums count the calculated bands' states within 1.2 eV of the band edges, with BoltzTraP2's limit on the Fermi function's argument (fd._FD_XMAX) set to 60. For the second set, our script finds the mean squared velocity at each energy in bins of 0.005 meV, on up to eight randomly shifted k-meshes.", "BoltzTraP2 interpolated the bands from 1,501 k-points that symmetry leaves distinct, and misses further points near the edges by about 3 meV. The crystal's lattice planes lie up to 11.4 Å apart, so each k-point near a band edge was put on a line of 12 across the zone, at right angles to those planes. As a check, the sums were repeated with lines of half as many, and with a Fourier series that is smoother from one line to the next, and on a coarser mesh of the interpolated bands, each time with other random shifts. That changes the given tables of Seebeck coefficients and conductivities by 3% or less, with a coefficient's size taken as at least 86 μV/K and at most 500.", "If the real crystal has a gap, even HSE06 may leave it too narrow or closed, since the structure was relaxed without one, which can move the bonds that set it.", "The undoped values hang on the overlap, and the coefficient above all on the assumption that electrons and holes have the same relaxation time. At 300, 600 and 900 K the two sets disagree even in its sign, so the bands alone don't settle it.", "The highest power factor is sought among the dopings of 10¹⁷ to 10²¹ per cm³ that give the coefficient the carriers' own sign, and leave the Fermi level within 0.5 eV of the overlap. At 900 K it is still rising at one of those limits. At 300 and 600 K its coefficient is under 100 μV/K in size, so the carriers' own conduction of heat would leave a poor thermoelectric.", "The remaining notes are on the crystal's structure and ground state.", "The ground state's bands, in r²SCAN+rVV10, touch or overlap only slightly, and that functional can close a real gap.", "Spin–orbit coupling takes the ground state's density of states at the Fermi level from 0.08 to 0.12 per eV per atom."]}, "run_times": {"this_property": ["r²SCAN single point, 2 runs (10 atoms): 7 s (32 k-points) and 24 s (360 k-points) on 4 vCPUs (Intel Xeon).", "r²SCAN single point with band energies, 2 runs (10 atoms, 192 k-points): 13 s (bands at 190 k-points) and 16 s (bands at 536 k-points) on 16 vCPUs (Intel Xeon).", "r²SCAN single point with band energies, 2 runs (10 atoms, 192 k-points): 19 s (bands at 10 k-points) and 21 s (bands at 21 k-points) on 4 vCPUs (Intel Xeon).", "r²SCAN+SOC single point with band energies, 5 runs (10 atoms, 216 k-points): from 15 s (bands at 40 k-points) to 98 s (bands at 230 k-points) on 16 vCPUs, summing to 4.2 min.", "r²SCAN+SOC single point with band energies, 4 runs (10 atoms, 216 k-points): from 2.6 min (bands at 211 k-points) to 4.1 min (bands at 210 k-points) on 16 vCPUs (Intel Xeon), summing to 13 min.", "BoltzTraP2, band interpolation and Boltzmann transport, 4 runs (10 atoms, 10 bands): from 65 s to 2.5 min (both of those: 1,501 irreducible k-points) on 4 vCPUs (AMD EPYC), summing to 6.6 min.", "BoltzTraP2, band interpolation and search for valleys (10 atoms, 10 bands, 665 irreducible k-points): 15 s on 4 vCPUs (AMD EPYC).", "Together these used 5.1 vCPU-hours."]}}